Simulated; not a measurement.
{"formula": "AgCuZnSiTe4", "space_group": "I-4", "property": "Raman spectrum", "method": {"name": "harmonic modes at Γ, from force constants by displacements in r²SCAN+rVV10, and Born charges and Raman tensors by perturbation theory in r²SCAN, with Placzek's formula for a powder's areas at 532 nm and 300 K, off resonance", "program": "The DFT code, with our own scripts for the modes, their symmetries and their areas", "known_error": "In our tests on 40 insulators, half of 110 measured Raman lines were met within 1.4%, and nine in ten within 7%."}, "notes": ["Strongest means of largest area. Widths aren't calculated, and a narrow line may stand taller.", "Only a few kinds of bond are examined in naming a mode's motion, so it may also stretch others.", "Copper's filled 3d levels lie too high in r²SCAN, which often makes the gap far too narrow, so the electrons' response may be several times too large.", "Stability away from Γ wasn't calculated.", "The values leave out spin–orbit coupling.", "The remaining notes are on the crystal's structure and ground state.", "The ground state's two gaps alone don't show whether spin–orbit coupling has inverted the bands.", "r²SCAN+rVV10 puts Cu's and Ag's filled d levels too high, so such a compound's gap is typically 0.6 to 1.1 eV too narrow, and can close.", "With spin–orbit coupling a gap in r²SCAN+rVV10 is usually too narrow, unless the bands are inverted, so it needn't be nearer the real one than the gap without."], "caution": "Some of these results are doubtful; see the notes after them.", "values": {"lines_allowed_by_symmetry": 15, "strongest_line_cm-1": null, "strongest_line_percent_of_area": null, "strongest_line_efficiency_1e-9_per_cm_per_sr": null, "total_efficiency_1e-9_per_cm_per_sr": null, "lines": [{"frequency_cm-1": 41, "symmetry": "E", "area_percent_of_strongest": null, "kinetic_energy_and_motion": "Te 51%, Ag 27%, Zn 17%"}, {"frequency_cm-1": 53, "symmetry": "B", "area_percent_of_strongest": null, "kinetic_energy_and_motion": "Ag 44%, Te 36%, Cu 20%"}, {"frequency_cm-1": 76, "symmetry": "E", "area_percent_of_strongest": null, "kinetic_energy_and_motion": "Te 55%, Cu 24%"}, {"frequency_cm-1": 80, "symmetry": "B", "area_percent_of_strongest": null, "kinetic_energy_and_motion": "Te 57%, Zn 35%"}, {"frequency_cm-1": 131, "symmetry": "A", "area_percent_of_strongest": null, "kinetic_energy_and_motion": "Te 100%"}, {"frequency_cm-1": 137, "symmetry": "A", "area_percent_of_strongest": null, "kinetic_energy_and_motion": "Te 100%"}, {"frequency_cm-1": 137, "symmetry": "B", "area_percent_of_strongest": null, "kinetic_energy_and_motion": "Ag 37%, Te 34%, Cu 28%"}, {"frequency_cm-1": 137, "symmetry": "E", "area_percent_of_strongest": null, "kinetic_energy_and_motion": "Ag 36%, Te 32%, Zn 21%"}, {"frequency_cm-1": 150, "symmetry": "A", "area_percent_of_strongest": null, "kinetic_energy_and_motion": "Te 100%"}, {"frequency_cm-1": 158, "symmetry": "E", "area_percent_of_strongest": null, "kinetic_energy_and_motion": "Zn 43%, Te 42%"}, {"frequency_cm-1": 172, "symmetry": "E", "area_percent_of_strongest": null, "kinetic_energy_and_motion": "Cu 50%, Te 43%; stretches Cu–Te"}, {"frequency_cm-1": 173, "symmetry": "B", "area_percent_of_strongest": null, "kinetic_energy_and_motion": "Zn 51%, Te 47%"}, {"frequency_cm-1": 187, "symmetry": "B", "area_percent_of_strongest": null, "kinetic_energy_and_motion": "Te 52%, Cu 43%; stretches Cu–Te"}, {"frequency_cm-1": 321, "symmetry": "E", "area_percent_of_strongest": null, "kinetic_energy_and_motion": "Si 89%; stretches Si–Te"}, {"frequency_cm-1": 345, "symmetry": "B", "area_percent_of_strongest": null, "kinetic_energy_and_motion": "Si 88%; stretches Si–Te"}], "optical_modes_by_where_symmetry_allows_them": {"Raman": "3A", "Raman and infrared": "6B + 6E"}, "mean_electronic_permittivity": 10.72}, "structure": {"cell": {"a": 6.038, "c": 12.176}, "sites": [["Ag", "2a", 0, 0, 0], ["Cu", "2b", 0, 0, 0.5], ["Zn", "2c", 0, 0.5, 0.25], ["Si", "2d", 0, 0.5, 0.75], ["Te", "8g", 0.228, 0.2461, 0.6266]], "relaxed_in": "r²SCAN+rVV10", "starting_structure": "a calculated one from the Open Quantum Materials Database"}, "ground_state": {"method": "r²SCAN+rVV10", "program": "dft", "energy_above_hull_meV_per_atom": 28, "magnetic_order": "none"}, "notes_on_the_results": {"notes": ["In r²SCAN+rVV10 the least direct gap is only 0.46 eV, under our limit of 0.7 eV, below which a response of third order depends strongly on the gap, and may not be converged. So the lines' areas are unsettled, and nothing that rests on them counts as a value.", "Its lines under 50 cm⁻¹ aren't counted among the strongest, in the shares or in the efficiencies. They lie close to the laser's own line, and their areas go nearly as the inverse square of an unsure frequency. As calculated, and in percent of the strongest line above 50 cm⁻¹, the area is 1 at 41 cm⁻¹.", "By the unsettled areas, the line of largest area above 50 cm⁻¹, at 150 cm⁻¹ and of symmetry A, has an efficiency of 28768 × 10⁻⁹ per cm and steradian, and 52% of the area of all the transverse lines above 50 cm⁻¹. Together, they have 55004 × 10⁻⁹ per cm and steradian.", "In the vibration at 150 cm⁻¹, with the largest move of an atom taken as 0.1 Å, the first-order changes of length include +0.07 Å for Cu–Te (2.55 Å long), −0.09 Å for Si–Te (2.55 Å long), −0.02 Å for Zn–Te (2.68 Å long) and +0.03 Å for Ag–Te (2.72 Å long).", "With a least direct gap of only 0.46 eV in r²SCAN+rVV10, the Raman strengths are rough, and in our test a gap of 1.2 eV gave ZnO the wrong strongest line. They grow fast as a gap narrows, so any error in the gap shows in them, and a laser of 2.33 eV that is near the real gap, or above it, gives other strengths, by resonance.", "Polar modes are given at their transverse frequencies, with only the Raman area that is scattered within about 15 cm⁻¹ of those. Their longitudinal and oblique waves scatter at other frequencies, up to 351 cm⁻¹, and are left out of the lines, the total and the shares."]}, "run_times": {"this_property": ["r²SCAN+rVV10 finite-difference Γ-point phonons with their ground state (8 atoms, 200 k-points): 1.8 min on 16 vCPUs (AMD EPYC).", "r²SCAN DFPT permittivity and Born charges with their ground state (8 atoms, 200 k-points, further k-points of its own for the field's response): 10 min on 16 vCPUs (Intel Xeon).", "r²SCAN DFPT Raman tensors and χ⁽²⁾ with their ground state (8 atoms, 4×4×4 k-mesh, 9×9×9 k-mesh for the density and further k-points of its own for the field's response): 32 min on 16 vCPUs (AMD EPYC).", "Together these used 12 vCPU-hours."]}}